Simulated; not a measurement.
{"material": "amorphous Ge₄₉Se₅₁", "family": "selector and phase-change alloys", "design": {"base": "Ge", "second": "Se", "second_percent": 51, "third": null, "third_percent": 0, "fourth": null, "fourth_percent": 0}, "nominal_atomic_percent": {"Ge": 49.0, "Se": 51.0}, "method": "One cell of this glass, which learned potentials quenched from the melt and DFT then relaxed. One cell's values scatter about the glass's. The melts were cooled under a load, which was chosen to bring six trial glasses near their measured densities. So fast a quench leaves more disorder than a real glass has, and the composition may really crystallise or unmix. VASP then calculated the cells in r²SCAN+rVV10 at one k-point, without spin. A cell counts as relaxed if no force is over 0.15 eV/Å. A learned potential proposes how the ions follow a strain or a field, and directions in which it slides are pinned. That can leave one cell's modulus a fifth too high. The moduli are Voigt's averages, an upper bound. Neighbours are counted within 0.4 Å of the sum of their covalent radii but not across four-membered rings, and their means are over the atoms. The mean bond length averages each kind of bond's median. The formation energy is from the elements' crystals and molecules, whose runs had their own cutoff and k-meshes, with no correction. The electrons' responses are plain r²SCAN's. The spectrum is of independent electrons on a finer mesh, with the empty bands raised by HSE06's shift. Tauc's line is fitted where α is 100,000 to 400,000 per cm. The index is at 1550 nm, from that spectrum alone. The index leaves out the defects' absorption, below the Tauc gap or under 0.25 eV in r²SCAN. A nearly gapless cell's index can be a fifth from the others'.", "check_against_measurements": {"summary": "Against measurements on chalcogenide films and glasses, this method's mean error, and its root-mean-square error in a change, were: density 3% low and 4% (32 cases, and 1 with no value); Young's modulus 14% low and 20% (32 cases); index 7% high and 11% (18 cases); dielectric constant κ 4% high and 24% (8 cases, and 2 with no value); Tauc gap 22% low and 29% (27 cases). Over amorphous materials of all sorts, they were 1% high and 2% for 50 bond lengths, and 1% high and 13% for 53 coordination numbers. Between like materials the Tauc gap did no better than predicting no change. There were too few cases to judge dielectric constant κ. No formation energy or thermal conductivity was compared.", "properties": {"density": {"bar": "met", "least_change_taken_as_resolved": "10%"}, "Young's modulus": {"bar": "missed, with an error in a change of 20%, against a bar of 13% and 44% for predicting no change", "least_change_taken_as_resolved": "22%"}, "refractive index": {"bar": "missed, with an error in a change of 11%, against a bar of 3.5% and 22% for predicting no change", "least_change_taken_as_resolved": "13%"}, "mean bond length": {"bar": "missed, with an error in a change of 2.7% among films, against a bar of 2% and 22% for predicting no change", "least_change_taken_as_resolved": "4%"}, "mean coordination number": {"bar": "missed, with an error in a change of 13% (15% among films), against a bar of 10% and 69% for predicting no change", "least_change_taken_as_resolved": "17%"}}, "failed": {"Tauc gap, between like materials": "an error in a change of 29%, against a bar of 9% and 24% for predicting no change"}}, "atoms_in_the_cell": {"Ge": 49, "Se": 51}, "density_g_per_cm3": 4.741, "youngs_modulus_gpa": 26.618, "mean_coordination": 2.98, "mean_bond_length_angstrom": 2.508, "formation_energy_ev_per_atom": -0.125, "static_dielectric_constant": 20.281, "refractive_index": 3.347, "tauc_gap_ev": 1.038, "bulk_modulus_gpa": 22.012, "shear_modulus_gpa": 10.25, "electronic_dielectric_constant": 10.294, "hse06_gap_between_levels_at_gamma_ev": 1.292, "failures": [], "structure_from_the_learned_potential": {"cubic_cell_side_angstrom": 13.874, "positions_angstrom": {"Ge": [[11.784, 11.632, 0.747], [1.693, 7.542, 1.874], [4.422, 12.057, 4.81], [11.833, 4.304, 10.479], [2.774, 4.946, 4.743], [7.258, 11.122, 7.173], [11.501, 3.315, 7.14], [7.258, 10.703, 2.056], [6.341, 7.619, 10.932], [5.405, 3.411, 3.163], [6.86, 2.452, 8.318], [3.739, 0.26, 2.381], [3.377, 1.424, 11.871], [9.504, 7.404, 0.988], [12.369, 0.055, 5.742], [12.927, 4.776, 1.626], [8.485, 9.256, 5.921], [13.841, 4.348, 7.587], [11.168, 1.325, 0.983], [7.053, 9.915, 11.822], [12.662, 9.027, 3.63], [6.301, 3.728, 11.129], [10.295, 8.663, 4.179], [13.434, 1.156, 11.779], [7.243, 6.806, 7.64], [6.152, 12.255, 10.992], [13.095, 12.851, 9.047], [4.233, 8.924, 13.754], [5.141, 10.137, 7.986], [13.01, 10.473, 6.63], [1.788, 11.882, 12.291], [8.294, 4.627, 8.488], [8.15, 3.495, 0.569], [7.972, 5.586, 10.928], [6.7, 1.419, 0.037], [9.331, 5.26, 13.096], [5.285, 1.118, 6.389], [8.388, 5.194, 4.529], [0.179, 6.927, 7.571], [9.838, 11.815, 13.116], [10.304, 11.344, 9.841], [3.864, 5.318, 0.713], [3.068, 1.964, 9.282], [13.499, 13.297, 3.55], [12.785, 9.441, 1.242], [1.15, 0.733, 1.211], [1.16, 9.877, 10.224], [13.29, 7.332, 11.453], [0.42, 7.261, 3.979]], "Se": [[6.24, 1.238, 2.616], [10.591, 2.667, 9.255], [6.978, 7.322, 5.262], [11.134, 11.939, 6.601], [11.386, 6.544, 9.983], [4.887, 3.078, 13.051], [10.015, 5.262, 6.793], [0.183, 10.802, 4.476], [13.672, 5.02, 4.041], [7.441, 1.725, 10.623], [9.667, 9.849, 2.153], [4.267, 10.894, 10.03], [6.732, 8.966, 0.205], [11.328, 3.825, 12.731], [5.276, 4.165, 5.366], [5.195, 7.708, 8.616], [10.338, 13.315, 11.4], [1.416, 2.35, 13.066], [6.704, 5.002, 1.919], [1.193, 13.603, 10.48], [3.797, 13.236, 13.086], [1.22, 5.74, 0.39], [13.728, 0.8, 7.518], [0.885, 11.222, 8.023], [3.127, 0.18, 4.904], [3.15, 3.459, 2.461], [13.593, 13.034, 13.593], [13.22, 2.166, 2.197], [6.611, 12.832, 5.539], [10.704, 1.773, 5.506], [1.218, 9.601, 0.741], [7.967, 12.358, 9.081], [11.845, 7.543, 0.181], [12.135, 8.323, 7.094], [11.19, 12.967, 2.652], [1.79, 7.563, 5.917], [8.888, 8.481, 8.191], [9.481, 9.73, 11.891], [1.416, 7.451, 9.522], [10.258, 6.364, 3.277], [4.344, 7.004, 12.128], [4.904, 3.867, 9.151], [1.97, 3.488, 6.652], [0.243, 3.83, 9.947], [3.734, 10.147, 6.043], [4.247, 11.662, 2.507], [4.046, 7.6, 2.117], [9.767, 2.905, 2.257], [12.783, 9.754, 11.085], [7.951, 12.5, 0.489], [4.33, 0.1, 8.384]]}}, "structure_relaxed_by_dft": {"cubic_cell_side_angstrom": 13.851, "positions_angstrom": {"Ge": [[11.745, 11.611, 0.746], [1.617, 7.561, 1.909], [4.54, 11.99, 4.791], [11.771, 4.28, 10.506], [2.797, 4.991, 4.853], [7.67, 11.172, 7.184], [11.502, 3.354, 7.157], [7.204, 10.934, 1.981], [6.353, 7.6, 10.927], [5.398, 3.423, 3.22], [6.633, 1.855, 8.568], [3.798, 0.32, 2.434], [3.342, 1.482, 11.87], [9.321, 7.282, 0.894], [12.426, 0.056, 5.733], [12.882, 4.713, 1.687], [8.112, 9.123, 5.619], [13.787, 4.413, 7.656], [11.217, 1.307, 0.887], [6.997, 9.948, 11.727], [12.496, 8.965, 3.644], [6.242, 3.744, 11.207], [10.09, 8.653, 4.131], [13.333, 0.985, 11.803], [7.253, 6.676, 7.571], [6.115, 12.295, 11.04], [13.141, 12.797, 9.024], [4.159, 9.018, 13.71], [5.447, 10.155, 7.909], [13.014, 10.464, 6.617], [1.837, 11.8, 12.285], [8.139, 4.441, 8.389], [8.068, 3.414, 0.552], [7.95, 5.533, 10.853], [6.539, 1.391, 0.073], [9.228, 5.218, 13.08], [5.488, 1.111, 6.032], [8.628, 4.918, 4.55], [0.15, 6.963, 7.588], [9.88, 11.854, 13.023], [10.215, 11.36, 9.751], [3.855, 5.395, 0.786], [3.045, 2.012, 9.257], [13.495, 13.229, 3.514], [12.591, 9.355, 1.236], [1.221, 0.8, 1.192], [1.208, 9.85, 10.203], [13.241, 7.311, 11.444], [0.319, 7.232, 4.004]], "Se": [[6.296, 1.259, 2.77], [10.61, 2.599, 9.254], [7.002, 6.858, 5.149], [11.138, 11.956, 6.58], [11.31, 6.519, 9.973], [4.749, 3.192, 13.078], [10.061, 5.29, 6.812], [0.126, 10.761, 4.387], [13.677, 4.949, 4.103], [7.318, 1.619, 11.003], [9.545, 9.986, 2.186], [4.337, 10.963, 9.842], [6.645, 9.117, 0.173], [11.294, 3.844, 12.767], [5.147, 3.945, 5.507], [5.27, 7.712, 8.577], [10.578, 13.318, 11.344], [1.337, 2.37, 13.022], [6.736, 4.983, 1.968], [1.244, 13.532, 10.478], [3.716, 13.265, 13.145], [1.207, 5.71, 0.443], [0.01, 0.75, 7.47], [0.97, 11.156, 7.986], [3.272, 0.195, 5.036], [3.128, 3.563, 2.522], [13.638, 12.957, 13.636], [13.208, 2.183, 2.204], [6.756, 12.694, 5.335], [10.822, 1.848, 5.452], [1.042, 9.525, 0.67], [7.921, 12.573, 9.193], [11.646, 7.522, 0.056], [12.075, 8.366, 7.187], [11.161, 13.009, 2.623], [1.709, 7.661, 5.896], [8.809, 8.49, 7.927], [9.458, 9.786, 11.812], [1.476, 7.44, 9.511], [10.239, 6.349, 3.208], [4.306, 7.069, 12.08], [4.921, 3.842, 9.185], [1.978, 3.577, 6.775], [0.228, 3.896, 10.016], [3.92, 10.087, 6.016], [4.049, 11.665, 2.51], [3.975, 7.748, 2.159], [9.767, 2.841, 2.154], [12.771, 9.742, 11.041], [7.979, 12.677, 0.314], [4.598, 0.278, 8.382]]}}, "run_times": ["melt and quench on a learned NEP in LAMMPS, and an anneal on PET-MAD-S 1.6, 6 runs (100 atoms): 728 to 749 s each on 4 vCPUs (Intel Xeon).", "r²SCAN+rVV10 relaxation in VASP, 6 runs (100 atoms): 637 to 1,868 s each on 16 vCPUs (AMD EPYC, Intel Xeon).", "r²SCAN response to a field in VASP, 3 runs (100 atoms): 1,366 to 2,094 s each on 16 vCPUs (AMD EPYC, Intel Xeon).", "r²SCAN+rVV10 force constants in VASP, 3 runs (100 atoms): 502 to 652 s each on 16 vCPUs (AMD EPYC).", "r²SCAN+rVV10 elastic constants in VASP, 6 runs (100 atoms): 637 to 1,465 s each on 16 vCPUs (AMD EPYC, Intel Xeon).", "HSE06 levels in VASP, 4 runs (100 atoms): 91 to 178 s each on 16 vCPUs (AMD EPYC, Intel Xeon).", "r²SCAN optical spectrum in VASP, 4 runs (100 atoms): 402 to 771 s each on 16 vCPUs (AMD EPYC, Intel Xeon).", "r²SCAN response to a field in VASP, with no result: 102 s on 16 vCPUs (Intel Xeon)."]}